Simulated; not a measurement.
{"formula": "Ti3Ir2Cu", "space_group": "Cmmm", "property": "Bader charges", "method": {"name": "r²SCAN, with Bader's analysis of the density", "program": "our DFT code", "known_error": "In our tests on over 100 crystals, our DFT code's and VASP's mean charges of an element differed by 0.01 e in the median, and by about 0.3 e at most, in perchlorates, where our DFT code's match a calculation with all the electrons."}, "notes": ["Sites are numbered by element in the order of the structure's list, and are given only where an element's atoms differ by 0.05 e or more.", "A Bader charge is not an oxidation state: in a salt it's usually smaller, and in an alloy it also counts how the atoms share the space.", "Our own script averages the atoms' charges, and gives any maximum of the density on a bond between two like atoms of a non-metal or metalloid to those atoms.", "Electrons between the atoms, as in an electride, count as an atom's unless the density has a maximum there.", "The values leave out spin–orbit coupling."], "caution": "The crystal's structure or ground state is in some doubt; see the notes after the results.", "structure": {"cell": {"a": 4.435, "b": 13.303, "c": 2.973}, "sites": [["Ti", "2a", 0, 0, 0], ["Ti", "4i", 0, 0.3376, 0], ["Ir", "4j", 0, 0.1691, 0.5], ["Cu", "2c", 0.5, 0, 0.5]], "relaxed_in": "r²SCAN", "starting_structure": "a calculated one from the Alexandria database"}, "values": {"mean_charges_e": {"Ti": 1.48, "Ir": -1.78, "Cu": -0.87}, "charges_of_unlike_sites_e": {"Ti1": 1.43, "Ti2": 1.5}, "mean_basin_volumes_Å3": {"Ti": 9.4, "Ir": 21.9, "Cu": 15.6}}, "ground_state": {"method": "r²SCAN", "program": "our DFT code", "energy_above_hull_meV_per_atom": 12, "magnetic_order": "none"}, "notes_on_the_results": {"notes": ["The remaining notes are on the crystal's structure and ground state.", "The crystal's relaxation moved far from the starting structure."]}, "run_times": {"this_property": ["Our DFT code, r²SCAN single point with Bader charges (6 atoms, 972 k-points): 25 s on 4 vCPUs (AMD EPYC)."]}}